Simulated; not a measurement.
{"formula": "Cs2CrCl5", "space_group": "P4/mmm", "property": "orbital make-up of the electronic states", "method": {"name": "r²SCAN+U+rVV10 (U = 1 eV on Cr), with Löwdin's projections of the states", "program": "our DFT code", "known_error": "In our tests on eleven compounds of Cr to Ni, VASP's U, which acts on other orbitals than our DFT code's, gave the d states 1 to 9 points more of the valence edge, in one made the lowest empty state another band's, and moved the d states' centre up by up to 0.4 eV and the anion's p down by up to 0.6 in the five where those were compared, while another choice of orbitals often changes a share by 10 to 60% of itself."}, "notes": ["Our DFT code projects the states on free atoms' orbitals, made orthogonal by Löwdin's method, and our own script averages over energy, so counts and shares are approximate.", "A shell's centre is the mean energy of the middle 80% of its filled states, over all its element's atoms, and its marks are the means around their 10% and 90% points. Its count includes its share of the bonds, so a formally empty shell has one too.", "Energies are from the valence-band top, and states are counted down to −17 eV. A shell may have gaps between its marks, so its centre is a mean and needn't be a level. Weight in a distant band can pull a mark far out, and the centre too.", "The U lowers the filled states of the shell that it acts on and raises the empty ones, so these figures depend on its size.", "The shares of the highest filled and the lowest empty state are means over any states that are degenerate with them. Those within 0.3 eV can differ, since a flatter band nearby can outweigh that state.", "The rest of the states lies in shells that aren't named, such as most elements' outer s, or in no orbital, as between the atoms. Most metals' empty p shells aren't projected on, so their neighbours' counts and shares take in part of that weight.", "The empty d shell of Cs isn't projected on, so the other atoms' shares take in part of that weight.", "These states are calculated without spin–orbit coupling, which would split Cs 5p.", "The remaining notes are on the crystal's structure and ground state.", "In our tests on five chlorides and bromides, the gap in r²SCAN with a U was up to 1.5 eV too narrow.", "r²SCAN+U+rVV10 can choose the wrong magnetic order, or give one to a crystal that really has none."], "values": {"filled_shells": {"Cs 5p": {"electrons_per_atom": 6.0, "centre_eV": -5.95, "lower_mark_eV": -6.1, "upper_mark_eV": -5.5}, "Cr 3d": {"electrons_per_atom": 4.4, "centre_eV": -2.05, "lower_mark_eV": -4.5, "upper_mark_eV": -0.2}, "Cl 3p": {"electrons_per_atom": 5.6, "centre_eV": -1.4, "lower_mark_eV": -3.3, "upper_mark_eV": -0.3}}, "shares_within_0.3_eV_of_the_valence_band_top_percent": {"Cl 3p": 80, "Cr 3d": 17, "the rest": 2}, "shares_within_0.3_eV_of_the_conduction_band_bottom_percent": {"Cr 3d": 74, "Cl 3p": 15, "the rest": 11}, "shares_of_the_highest_filled_state_percent": {"Cl 3p": 100}, "shares_of_the_lowest_empty_state_percent": {"Cr 3d": 78, "Cl 3p": 10, "the rest": 12}}, "structure": {"cell": {"a": 7.289, "c": 4.843}, "sites": [["Cs", "2e", 0, 0.5, 0.5], ["Cr", "1a", 0, 0, 0], ["Cl", "1b", 0, 0, 0.5], ["Cl", "4j", 0.2277, 0.2277, 0]], "relaxed_in": "r²SCAN+U+rVV10 (U = 1 eV on Cr)", "starting_structure": "a calculated one from the Alexandria database"}, "ground_state": {"method": "r²SCAN+U+rVV10", "program": "our DFT code", "energy_above_hull_meV_per_atom": 40, "magnetic_order": "antiferromagnetic"}, "notes_on_the_results": {"notes": ["The highest energy at which Cs 5p holds most of the states is −5.75 eV, and the next band begins 1.25 eV above that."]}, "run_times": {"this_property": ["Our DFT code, r²SCAN+U+rVV10 single point with density of states (16 atoms, 4×4×4 k-mesh, 8×8×8 k-mesh for the density of states, spin-polarised): 41 s on 16 vCPUs (Intel Xeon)."]}}